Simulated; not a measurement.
{"formula": "TeSe3O9", "space_group": "Cc", "property": "point defect", "of": {"defect": "Te vacancy"}, "method": {"name": "r²SCAN supercell at one k-point, searched from several starting structures in PBEsol, corrected for its size, and set against HSE06's band edges", "program": "VASP 6.6.1, with our DFT code for the band edges and the permittivity, and pydefect 0.10.1 for the correction", "known_error": "This sort of defect wasn't checked systematically, but donors' levels deeper than 0.1 eV were 0.4 eV from measured ones on average, and anion vacancies' 0.6 eV; formation energies were 0.5 eV off for Schottky and Frenkel pairs, nearly all in halides, and a like calculation of neutral oxygen vacancies was 0.8 eV off."}, "notes": ["Charges from +2 to −6 were calculated, in a supercell of 104 atoms whose images lie 12.3 Å apart. There, at one mean-value k-point, away from Γ, VASP relaxed 75 defect structures with PBEsol, and then, with r²SCAN, the best at each charge that the defect held. A relaxation stops, often at its first step in the second functional, once it is predicted to gain under 4 meV more in the first or 8 meV in the second, and that gain is counted. One that runs out of steps may have up to 50 meV left. The size correction (after Kumagai and Oba) uses a static permittivity of 9.0 to 16.9 by axis.", "Only the nearest neighbours are listed, so longer bonds may be left out.", "The remaining notes are on the crystal's structure and ground state.", "The gap in r²SCAN is typically 20 to 30% too narrow, by our tests."], "caution": "Some of these results are doubtful; see the notes after them.", "structure": {"cell": {"a": 12.935, "b": 8.326, "c": 10.275, "beta": 135.71}, "sites": [["Te", "4a", 0, -0.0566, 0], ["Se", "4a", 0.074, 0.2531, 0.8427], ["Se", "4a", 0.1565, 0.2922, 0.2462], ["Se", "4a", 0.3238, 0.1433, 0.6599], ["O", "4a", 0.0299, 0.4193, 0.1717], ["O", "4a", 0.0587, 0.1014, 0.1817], ["O", "4a", 0.1019, 0.0631, 0.9497], ["O", "4a", 0.2004, 0.1573, 0.6852], ["O", "4a", 0.2494, 0.2951, 0.4947], ["O", "4a", 0.3125, 0.4926, 0.3046], ["O", "4a", 0.4665, 0.2447, 0.857], ["O", "4a", 0.4593, 0.1585, 0.3363], ["O", "4a", 0.451, 0.308, 0.1063]], "relaxed_in": "r²SCAN", "starting_structure": "a calculated one from the Alexandria database"}, "values": {"stable_charges": null, "transition_levels": null, "formation_energy_with_fermi_level_at_valence_band_top_eV": null, "formation_energy_with_fermi_level_in_mid_gap_eV": null}, "ground_state": {"method": "r²SCAN", "program": "our DFT code", "energy_above_hull_meV_per_atom": 96, "magnetic_order": "none"}, "notes_on_the_results": {"notes": ["The band edges are HSE06's, by our DFT code, 3.7 eV apart. Aligned by the mean electrostatic potential, HSE06's valence-band top lies 0.67 eV below r²SCAN's, and its conduction-band bottom 0.37 eV above r²SCAN's, whose gap is 2.63 eV with the supercell's settings. These values leave out spin–orbit coupling, which hardly changes the ground state's gap. Unless it is said below, a deep level stays put while those edges move, so its depth changes by that edge's shift.", "The defect's levels aren't settled, since at a charge of −4 and −5 a run didn't finish or didn't settle, and at a charge of +2, 0, −2 and −6 the whole cell rearranged. Started from the same rearrangement, the perfect supercell gains nothing that matters in PBEsol, so the rearrangement is the defect's own, and reaches too far for this cell.", "The study goes on without counting those runs of the defect, so none of the numbers below is settled. That leaves no calculated state at a charge of −6, though one there may be stable. It may lie far lower, so any formation energy below may be far too high, and any charge beyond those that were calculated is a guess. As the Fermi level rises through the gap, the defect's charge goes from +2 to +1, then −3, then −4, then −5. (+2/+1) lies 1.16 eV above the valence-band top and 2.50 eV below the conduction-band bottom. (+1/−3) lies 1.61 eV above the valence-band top and 2.05 eV below the conduction-band bottom. It takes more than one electron at once (negative U), and there the charge 0 lies 0.79 eV higher, −1 lies 1.03 eV higher and −2 lies 0.33 eV higher. (−3/−4) lies 2.10 eV above the valence-band top and 1.56 eV below the conduction-band bottom. (−4/−5) lies 3.14 eV above the valence-band top and 0.52 eV below the conduction-band bottom.", "At a charge of −5, with one unpaired electron and 75% of the atoms' spin on one Te and four O, one O atom nearby moves 1.4 Å away from the site, and then has 1 Se at 1.61 Å, while 4 other O atoms move 0.7 to 1.3 Å. At a charge of −4, one O atom nearby moves 1.4 Å away from the site, and then has 1 Se at 1.60 Å, while 4 other O atoms move 0.8 to 1.2 Å. At a charge of −3, with one unpaired electron and 90% of the atoms' spin on two O, one O atom nearby moves 1.3 Å away from the site, and then has 1 Se at 1.62 Å, while 6 other O atoms move 0.7 to 1.2 Å, and two O have formed a bond of 1.30 Å. At a charge of +1, with one unpaired electron and 89% of the atoms' spin on two O, one O atom nearby moves 2.0 Å, into the empty site, and then has 1 O at 1.24 Å, while 2 other O atoms move 1.2 to 1.5 Å away from the site. At a charge of +2, one O atom nearby moves 3.2 Å, into the empty site, and then has 2 O at 1.30 to 1.55 Å, and 4 atoms have between them formed 3 O–O bonds of 1.30 to 1.55 Å.", "Formation energy, not settled: 2.54 eV with the Fermi level in mid-gap (0.43 eV at the valence-band top and −5.03 eV at the conduction-band bottom), with a chemical potential, counted from the element at 0 K, of −2.40 eV for Te, in equilibrium with solid SeO₂ from the Materials Project, solid TeO₃ from the Materials Project and solid TeSeO₄ from the Materials Project. By these energies the crystal can't form from O₂ at 1000 K and 1 bar (−1.10 eV for O), so, of the growths that its competing phases allow, the one that needs the least of that gas is taken, whether or not it is the best. Where the energy is below zero, the defect would form until it had moved the Fermi level. These energies put the crystal 96 meV per atom above its competing phases of other formulas, so it is taken as level with them, which narrows the chemical potentials' range or fixes them.", "At a charge of −4 the defect can capture a hole from the valence-band top, which frees 2.10 eV. Its luminescence isn't settled, since its levels aren't, so these numbers are only for information. The atoms then move, by 9.8 amu^½ Å in mass-weighted distance, and give 0.88 eV to phonons, so the emission peaks at 1.22 eV. Of that relaxation, 0.21 eV is the correction for the cell's size, mostly for the ions' polarisation beyond it. The motion and its forces are only those within the cell. By the forces that set off that motion, the phonons' mean energy is 27 meV, and so the Huang–Rhys factor is 33. That makes the band 0.36 eV wide at half its height in the cold, and 0.52 eV at 300 K. The two states' parabolas cross 0.42 eV up, which is the classical barrier to capture without light. Any error in HSE06's gap passes into these energies.", "At a charge of +2, 0, −1, −2, −3, −4, −5 and −6 at least one starting structure didn't settle, or rearranged the whole cell, and is left out. At a charge of −4 or above, the vacancy's holes can bond the anions around it in many ways. So further starting structures brought those anions together, or moved one towards the empty site. The most promising new structures, if any, were also relaxed in r²SCAN, and count where it finds them clearly lower. A still lower one isn't ruled out. At a charge of −5 the correction for the cell's size is 3.2 eV. It takes the charge as a point, and hasn't been tested here at so high a charge, so what rests on that state is less sure than usual.", "These further numbers aren't settled. States at a charge of +2, 0, −2 and −6 aren't counted, since the whole cell rearranged. If they are counted, then by r²SCAN's own states, at +2, +1, 0, −1, −2, −3, −4, −5 and −6, (+2/0) lies 1.16 eV above the valence-band top, (0/−2) lies 1.21 eV above the valence-band top and (−2/−6) lies 1.00 eV below the conduction-band bottom. The formation energy in mid-gap is then 1.15 eV, under the conditions of growth that favour the defect most.", "The remaining notes are on the crystal's structure and ground state.", "The crystal's relaxation moved far from the starting structure."]}, "run_times": {"this_property": ["Our DFT code, r²SCAN single point (26 atoms, 3×3×3 k-mesh): 25 s on 4 vCPUs (Intel Xeon 6975P-C).", "Our DFT code, HSE06 single point with band energies (26 atoms, 3×3×3 k-mesh, bands at 2 k-points): 3.3 min on 16 vCPUs (AMD EPYC).", "Our DFT code, r²SCAN single point with band energies (26 atoms, 60 k-points, bands at 4 k-points): 30 s on 4 vCPUs (AMD EPYC).", "Our DFT code, r²SCAN DFPT Γ-point phonons, permittivity and Born charges with their ground state (26 atoms, 45 k-points, further k-points of its own for the field's response): 1.8 min on 16 vCPUs (AMD EPYC).", "pydefect, finite-size charge corrections, 77 runs: 2 to 10 s each on 4 vCPUs, summing to 5.0 min.", "Its runs, timed or not, include those on the perfect crystal, and any on an element, but not those behind its hull of competing phases."]}}